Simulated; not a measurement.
{"series": "V on Zn's site in ordered InGaZnO4, at each charge, as a scatterer of heat", "what_changes": "the charge", "about": "These values are gathered from the members' own records, and the series may have further members that aren't given here. A pair of members is compared in the methods that have both. The methods disagree on it if two put it in opposite orders, each by more than any stated margin, and it's otherwise too close to tell if one is within that margin. Signs are counted likewise. A percentage is null where the mean size is within the margin. Agreement between methods doesn't show that they're right.", "quantities": [{"quantity": "the thermal resistivity that 1e20 defects per cm³ add at 300 K, in m K/kW", "methods_and_checks": ["Each value is from VASP's force constants in that method, our T-matrix for one defect, and phono3py's Boltzmann equation, with our own sum over the three lowest branches. HSE06 and PBEsol take part of their force constants from r²SCAN, so the three aren't independent. Scattering by free carriers is left out, and for dopants that give them the measured added resistivity is typically four times r²SCAN's. For other impurities r²SCAN's is typically off by a factor of 1.6, either way. Both missed our pass mark of 1.5. Defects nearly always lower the conductivity, so the tally of signs says little here."], "members": [{"member": "a charge of +3", "r²SCAN": 16.9, "HSE06": 16.3, "PBEsol": 15.2}, {"member": "a charge of +1", "r²SCAN": 2.06, "HSE06": 1.9}], "agreement": {"all methods": {"on_each_member's_sign": {"agree": 2, "disagree": 0}, "on_each_pair's_order": {"agree": 1, "disagree": 0}}, "HSE06 against r²SCAN": {"on_each_member's_sign": {"agree": 2, "disagree": 0}, "on_each_pair's_order": {"agree": 1, "disagree": 0}, "mean_difference": -0.38, "mean_absolute_difference_as_percent_of_the_mean_size": 4.0, "mean_absolute_difference_in_changes_between_members_as_percent_of_their_mean_size": 3.0}}}, {"quantity": "the fall in the conductivity, as a mean over directions, at 300 K with 1e20 defects per cm³, in per cent", "methods_and_checks": ["Each value is from VASP's force constants in that method, our T-matrix for one defect, and phono3py's Boltzmann equation, with our own sum over the three lowest branches. HSE06 and PBEsol take part of their force constants from r²SCAN, so the three aren't independent. Scattering by free carriers is left out, and for dopants that give them the measured added resistivity is typically four times r²SCAN's. For other impurities r²SCAN's is typically off by a factor of 1.6, either way. Both missed our pass mark of 1.5. Defects nearly always lower the conductivity, so the tally of signs says little here."], "members": [{"member": "a charge of +3", "r²SCAN": 29.4, "HSE06": 29.3, "PBEsol": 26.2}, {"member": "a charge of +1", "r²SCAN": 4.8, "HSE06": 4.6}], "agreement": {"margin": 1.0, "all methods": {"on_each_member's_sign": {"agree": 2, "disagree": 0}, "on_each_pair's_order": {"agree": 1, "disagree": 0}}, "HSE06 against r²SCAN": {"on_each_member's_sign": {"agree": 2, "disagree": 0}, "on_each_pair's_order": {"agree": 1, "disagree": 0}, "mean_difference": -0.15, "mean_absolute_difference_as_percent_of_the_mean_size": 0.9, "mean_absolute_difference_in_changes_between_members_as_percent_of_their_mean_size": 0.4}}}, {"quantity": "the guest's mean stiffness against being moved alone, as a change in per cent from that of the atom that it replaces", "methods_and_checks": ["Each value is from VASP's force constants in that method, our T-matrix for one defect, and phono3py's Boltzmann equation, with our own sum over the three lowest branches. HSE06 and PBEsol take part of their force constants from r²SCAN, so the three aren't independent. Scattering by free carriers is left out, and for dopants that give them the measured added resistivity is typically four times r²SCAN's. For other impurities r²SCAN's is typically off by a factor of 1.6, either way. Both missed our pass mark of 1.5."], "members": [{"member": "a charge of +3", "r²SCAN": 309.0, "HSE06": 331.0, "PBEsol": 306.0}, {"member": "a charge of +1", "r²SCAN": 100.0, "HSE06": 100.0}], "agreement": {"margin": 2.0, "all methods": {"on_each_member's_sign": {"agree": 2, "disagree": 0}, "on_each_pair's_order": {"agree": 1, "disagree": 0}}, "HSE06 against r²SCAN": {"on_each_member's_sign": {"agree": 2, "disagree": 0}, "on_each_pair's_order": {"agree": 1, "disagree": 0}, "mean_difference": 11.0, "mean_absolute_difference_as_percent_of_the_mean_size": 5.4, "mean_absolute_difference_in_changes_between_members_as_percent_of_their_mean_size": 10.5}}}]}